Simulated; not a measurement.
{"material": "Fd-3m YRh₂(111) on P6₃/mmc Zn(0001)", "family": "joints between two conductors", "design": {"substrate": "Zn", "film": "YRh2", "fit": 1}, "method": "One abrupt interface between two stoichiometric slabs in vacuum, at 0 K, with the film strained to the substrate. Indices are on the axes of each space group's standard setting. Each crystal was relaxed beforehand in r²SCAN+rVV10 in VASP. The learned potential PET-MAD ranked its faces and endings, and with D3 chose the arrangement, and but for magnetic metals and some other magnets set the film's thinning and inner displacements and each slab's far face, which DFT holds as they are. r²SCAN+rVV10 in our DFT code (PAW, 480 eV, dipole correction) relaxed up to 6 Å on each side of the interface, and the same atoms of each slab alone, for up to three pairs of endings. The values are those of the pair with the highest work of separation less the cost of its two cuts, which is the potential's less what the bare slabs gain in DFT.", "check_against_measurements": {"summary": "The works were compared with published values for 30 pairs. The 6 pairs of solid elements, whose values rest on estimated surface energies, were 0.27 J/m² off (root mean square), but the 24 of a metal on a carbide, nitride or boride, mostly measured as liquid drops and then raised by 28% (the median by which the solid metals' calculated surface energies exceed their liquids' measured surface tensions), were 1.3 J/m² too high on average, and their differences hardly beat predicting none (1.15 against 1.26 J/m²). The work functions of 41 faces, nearly all of elements, were 0.31 eV off, and 0.11 eV too low on average. Works between other compounds, and the distance, are unchecked. About a fifth of the library was added after this comparison: most of its magnets, ordered alloys and semimetals, every crystal of over 24 atoms, and those with Pr, Nd or a noble gas.", "properties": {"work of separation": {"bar": "missed, with an error in a change of 1.18 J/m², against a bar of 0.45 and 1.44 for predicting no change", "least_change_taken_as_resolved": "1.45 J/m²"}, "contact potential": {"bar": "missed, with an error in a change of 0.41 eV, against a bar of 0.30 and 0.82 for predicting no change", "least_change_taken_as_resolved": "0.45 eV"}}}, "warnings": ["Nothing tests how far the two crystals would react in time, or whether this interface could be grown. Other faces, endings or oxygen contents can give very different values."], "caution": "Some of these results are doubtful; see the notes after them.", "substrate": {"formula": "Zn", "space_group": "P6_3/mmc", "lattice_lengths_A": [2.628, 2.628, 4.727], "face": "(0001)", "cells_in_the_ending": 1, "outer_planes_before_relaxing": "Zn, Zn at 2.4 Å", "bare_work_function_eV": 4.21}, "film": {"formula": "YRh2", "space_group": "Fd-3m", "lattice_lengths_A": [7.482, 7.482, 7.482], "face": "(111)", "cells_in_the_ending": 1, "outer_planes_before_relaxing": "Rh, Y at 0.5 Å, Rh₃ at 2.2 Å", "on_the_relaxed_bare_face": "each element's outermost atom lies at a depth of 0.0 Å for Rh and 0.4 Å for Y", "note": "The lattice lengths are the unstrained crystal's, and the bare levels the strained film's.", "bare_work_function_eV": 3.38}, "fit": "1 cell of YRh₂(111) on 4 of Zn(0001), with [1-10] along [11-20], in 23.9 Å² and 38 atoms; the film is strained by −0.7% and −0.7% in the plane and +0.7% along its normal", "values": {"work_of_separation_J_per_m2": 3.15, "shortest_distance_across_A": 2.5, "contact_potential_eV": -0.83}, "standard_errors": {}, "definitions": {"work_of_separation_J_per_m2": "The energy to part the interface into two relaxed slabs, with the film still strained.", "shortest_distance_across_A": "The shortest distance between an atom of the substrate and one of the film.", "contact_potential_eV": "The film's work function less the substrate's, on the bare faces that join."}, "search": ["the learned potential PET-MAD, with D3's dispersion, relaxed 48 placings of 3 pairs of endings, and has a work of separation of 3.52 J/m² for this one", "Zn ends, before relaxing and in one cell of its face, in Zn, Zn at 2.4 Å", "YRh₂ ends, before relaxing and in one cell of its face, in Rh, Y at 0.5 Å, Rh₃ at 2.2 Å"], "other_endings": ["in the same DFT with YRh₂ ending in Y, Rh at 0.5 Å, Y at 1.1 Å, Rh₃ at 2.7 Å, which ranks 0.54 J/m² behind: contact potential −0.58 eV and work of separation 2.72 J/m², with a bare work function of 3.64 eV for YRh₂ and Rh–Zn nearest across (its joined cell's furthest atom, of Zn, moved 0.56 Å)", "in the same DFT with YRh₂ ending in Y, Rh₃ at 1.6 Å, which ranks 0.86 J/m² behind: contact potential −1.78 eV and work of separation 2.30 J/m², with a bare work function of 2.43 eV for YRh₂ and Rh–Zn nearest across (its joined cell's furthest atom, of Zn, moved 2.92 Å; less sure, for a rearranged joined cell and a slab that may have changed form)"], "bonding": "shortest distance across 2.50 Å (Rh–Zn, the film's atom first); contacts within 1.17 times their covalent radii and 0.7 Å of both atoms' shortest: Rh–Zn 37.6 per nm² at 2.50–3.05 Å, Y–Zn 25.1 per nm² at 3.01–3.11 Å", "structure": {"cell_A": [[5.256, 0.0, 0.0], [-2.628, 4.551, 0.0], [0.0, 0.0, 38.4]], "symbols": "Zn Zn Zn Zn Zn Zn Zn Zn Zn Zn Zn Zn Zn Zn Zn Zn Zn Zn Zn Zn Y Rh Rh Rh Y Rh Y Rh Rh Rh Y Rh Y Rh Rh Rh Y Rh", "substrate_atoms": 20, "positions_from_the_learned_potential_A": [[1.31, 0.76, 7.47], [-0.0, 1.52, 9.84], [1.31, 0.76, 12.14], [-0.0, 1.52, 14.46], [1.29, 0.76, 16.61], [-0.01, 3.03, 7.47], [-1.32, 3.79, 9.84], [0.0, 3.03, 12.14], [-1.33, 3.78, 14.4], [0.0, 3.02, 16.61], [3.93, 0.76, 7.47], [2.62, 1.52, 9.84], [3.94, 0.76, 12.14], [2.63, 1.54, 14.4], [3.95, 0.77, 16.62], [2.62, 3.03, 7.47], [1.31, 3.79, 9.84], [2.63, 3.03, 12.14], [1.33, 3.78, 14.4], [2.65, 3.03, 18.65], [2.65, 3.03, 30.93], [3.93, 0.75, 29.54], [0.02, 3.06, 29.53], [1.34, 0.74, 29.53], [2.63, 3.04, 27.8], [0.0, 1.52, 27.44], [2.63, 0.0, 26.82], [1.32, 2.28, 25.2], [0.01, 0.0, 25.2], [-1.31, 2.28, 25.2], [2.64, 0.0, 23.56], [2.63, 3.04, 23.02], [0.01, 1.52, 22.49], [-1.3, 3.81, 20.86], [2.66, 1.51, 20.84], [1.32, 3.78, 20.84], [0.02, 1.51, 19.25], [-0.0, 4.55, 18.59]], "relaxed_positions_A": [[1.31, 0.76, 7.47], [-0.0, 1.52, 9.84], [1.31, 0.76, 12.14], [0.0, 1.52, 14.51], [1.31, 0.75, 16.68], [-0.01, 3.03, 7.47], [-1.32, 3.79, 9.84], [0.0, 3.03, 12.14], [-1.33, 3.78, 14.44], [0.01, 3.02, 16.68], [3.93, 0.76, 7.47], [2.62, 1.52, 9.84], [3.94, 0.76, 12.14], [2.63, 1.54, 14.45], [3.95, 0.76, 16.68], [2.62, 3.03, 7.47], [1.31, 3.79, 9.84], [2.63, 3.03, 12.14], [1.33, 3.78, 14.45], [2.63, 3.04, 18.61], [2.66, 3.03, 30.96], [3.94, 0.74, 29.56], [0.02, 3.05, 29.56], [1.35, 0.73, 29.55], [2.64, 3.03, 27.83], [0.01, 1.51, 27.47], [2.64, -0.0, 26.85], [1.33, 2.27, 25.23], [0.01, -0.0, 25.23], [-1.3, 2.27, 25.23], [2.63, 0.0, 23.57], [2.63, 3.04, 23.07], [0.01, 1.52, 22.51], [-1.31, 3.79, 20.89], [2.64, 1.53, 20.89], [1.33, 3.79, 20.89], [0.0, 1.52, 19.29], [0.01, 4.55, 18.67]], "largest_force_eV_per_A": 0.032}, "notes_on_the_results": {"warnings": ["The joined cell has rearranged, moving an atom of Zn in Zn by 1.7 Å, and another search could end elsewhere."]}, "run_times": ["structure search with the learned potential PET-MAD and D3 (38 atoms): 107 s on 16 vCPUs (AMD EPYC).", "r²SCAN+rVV10 relaxation of a slab in our DFT code, 5 runs (18 to 38 atoms): 23 to 82 s each on 16 vCPUs (AMD EPYC).", "r²SCAN+rVV10 single point of a slab in our DFT code, 5 runs (18 to 38 atoms): 17 to 76 s each on 16 vCPUs (AMD EPYC).", "r²SCAN+rVV10 relaxation of a slab in our DFT code, 2 runs (18 atoms): 88 to 96 s each on 16 vCPUs (AMD EPYC).", "r²SCAN+rVV10 single point of a slab in our DFT code, 2 runs (18 atoms): 54 to 76 s each on 16 vCPUs (AMD EPYC)."]}